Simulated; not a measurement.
{"fragment": "Rh(cyclo[CCH2CH2CHCHCH2CH2CH])(EtCp)", "formula": "RhC15H20", "abbreviations": {"EtCp": "ethylcyclopentadienyl, C7H9"}, "face": "Rh(100)", "about": "Part of a network of reactions for the thermal atomic layer deposition of Rh on itself. The slab was cut from the crystal at rev-vdW-DF2's lattice (a = 3.811 Å), and is 7.6 Å thick, with its lowest 60% of atoms held. In rev-vdW-DF2 its surface energy is 14% above that of the lowest face that was tried, (111). In rev-vdW-DF2's tests of this slab with Cl, CO and an adatom, a finer k-mesh than the energies' moved an energy of adsorption by up to 0.01 eV (0.6%), a wider cell (where the site was the same) by 0.007 eV (0.4%), and more held layers by 0.02 eV (1.1%), where the percentages are of those energies' mean size.", "method": "Plane-wave PAW DFT. rev-vdW-DF2 made the structures and vibrations, from starts that learned potentials proposed, and r²SCAN+rVV10, optB88-vdW and RPBE are single points on those structures. optB88-vdW is close kin to rev-vdW-DF2, so their agreement shows little, and RPBE has no dispersion, so it binds large fragments too weakly. A star marks what is adsorbed. Each fragment is alone in its cell on a clean face, where a film that grows is crowded and rough. Energies are electronic, with no zero-point energy unless they say so. The slab is Rh125, with its lowest 75 atoms held, in a cell of 1.82 nm² by 27.5 Å, with a dipole correction. Its k-mesh is 2×2 shifted for structures and 3×3 shifted for energies, which are extrapolated from a Gaussian smearing of 0.2 eV. Each energy had a search for lower electronic states. rev-vdW-DF2's also tested for a magnet, and the other methods have spin only where it found one. Free molecules and solids were relaxed in rev-vdW-DF2 too, in cells and meshes of their own, and each method has one cutoff for them and the slab. Atoms count as bonded within 1.22 times the sum of their covalent radii plus 0.1 Å, and hollows of different stacking aren't told apart. Wavenumbers are with the slab held still, so by the reduced mass the stretch of a bond to one of its atoms is too low, by up to about half where that atom is much the lighter.", "search": "The learned potential PET-MAD relaxed 112 starts, which were made by docking it at random sites. It then tried 96 changes to the lowest. Another learned potential relaxed 144 more starts. DFT relaxed 4 of the proposed structures.", "known_errors": ["Against 9 binding energies of H, O and small molecules on Ru, Rh and Ir, derived from measurements, the mean absolute error was 0.33 eV (29% of the mean size) in rev-vdW-DF2, 0.49 (43%) in r²SCAN+rVV10, 0.33 (29%) in optB88-vdW and 0.29 (25%) in RPBE. In rev-vdW-DF2, all of them were too strong. RPBE's error is mostly that of NH₃ and two alkanes, which it binds too weakly or not at all. In rev-vdW-DF2, 7 differences between them of over 0.2 eV (0.61 on average) were 25% off, and 100% had the right sign. So rev-vdW-DF2 missed our pass mark (0.2 eV and 25%, with differences under 50% off and 85% right in sign). Trends between faces are barely tested. No measured case had a halogen, a precursor or a large ligand, or was on Mo or a compound.", "In all 26 whole reactions that were checked against tabulated enthalpies (of metal halides, carbonyls and RuO₄), all four methods put the way from the gaseous precursor to the film too far uphill, by a mean 1.6 to 1.9 eV a molecule (47% to 57% of the mean size). Their spread doesn't show this error, and how it's shared among the steps is unknown.", "A random 75 early fragments were searched again, about three times as hard and from another seed. In rev-vdW-DF2 that found a state over 0.1 eV lower (3% of a mean formation energy) in 6 of them, by at most 0.8 eV. The larger ones among them had had about 50 to 65 starts on PET-MAD, where later ones have 112."], "first_starts_that_became_something_else_on_PET-MAD": {"Rh(cyclo[CCH2CH2CHCHCH2CH2CH])(cyclo[C(CH2CH3)CHCCHCH])* + H*": 4, "RhH(cyclo[CCH2CH2CCHCH2CH2CH])(EtCp)*": 3, "Rh(cyclo[CCCH2CH2CHCHCH2CH2])(EtCp)* + H*": 2, "Rh(cyclo[CCH2CH2CHCHCH2CH2CH])(cyclo[C(CH2CH3)CCCHCH])* + 2 H*": 2, "others": 12}, "formation_energy_eV": {"reaction": "Rh(solid) + 15 CH4(g) → Rh(cyclo[CCH2CH2CHCHCH2CH2CH])(EtCp)* + 20 H2(g)", "rev-vdW-DF2": 11.41, "r²SCAN+rVV10": 12.55, "optB88-vdW": 11.48, "RPBE": 17.01, "range": "5.60 eV, 43% of their mean size (1.14 eV without RPBE)", "signs": "agree"}, "in_rev-vdW-DF2": {"bonded": "Rh to 4 Rh; C to 1 Rh (×7); H to 1 Rh", "bonds_to_the_slab_Å": {"Rh1–Rh(s)": [2.64, 2.65, 2.91, 2.96], "C9–Rh(s)": [2.23], "C10–Rh(s)": [2.2], "C12–Rh(s)": [2.12], "C14–Rh(s)": [2.18], "C16–Rh(s)": [2.1], "C18–Rh(s)": [2.03], "C19–Rh(s)": [2.13], "H22–Rh(s)": [1.97]}, "own_bonds_Å": {"C2–C6": 1.52, "C6–C9": 1.51, "C9–C10": 1.44, "Rh1–C12": 2.49, "C10–C12": 1.47, "C12–C14": 1.5, "C9–C16": 1.48, "C14–C16": 1.48, "Rh1–C18": 2.02, "C18–C19": 1.48, "C19–C21": 1.51, "C21–H22": 1.14, "C21–C24": 1.54, "Rh1–C27": 2.19, "C24–C27": 1.51, "Rh1–C29": 2.17, "C27–C29": 1.42, "C29–C31": 1.52, "C18–C34": 1.52, "C31–C34": 1.55}, "bader_charge_e": -0.25, "bader_charges_e": {"Rh1": 0.27, "C2": 0.02, "C6": 0.04, "C9": -0.07, "C10": -0.09, "C12": -0.14, "C14": -0.11, "C16": -0.1, "C18": -0.17, "C19": -0.1, "C21": 0.03, "C24": 0.05, "C27": -0.08, "C29": -0.1, "C31": 0.05, "C34": 0.03}, "work_function_eV": {"clean": 5.37, "with_it": 4.21}, "d_band_centre_of_the_bonded_atoms_when_clean_eV": -1.69, "largest_move_of_a_slab_atom_Å": 0.16, "wavenumbers_cm-1": "55 61 68 75 85 114 121 130 141 154 162 186 204 233 247 255 270 317 326 354 364 378 397 423 441 504 529 545 560 566 574 600 669 733 735 741 753 771 785 796 823 835 850 859 865 870 894 896 929 952 956 959 969 991 1028 1030 1044 1059 1067 1087 1112 1140 1165 1170 1178 1191 1194 1211 1230 1239 1250 1256 1275 1279 1287 1307 1315 1347 1357 1359 1374 1395 1414 1420 1431 1434 1438 1440 2434 2620 2646 2887 2891 2893 2902 2907 2918 2945 2968 2969 2979 2986 2988 3007 3008 3009 3028 3094", "poses_and_their_eV_above_it_on_the_structures_mesh": [["Rh to 4 Rh; C to 1 Rh (×7); H to 1 Rh", 0.0], ["Rh to 4 Rh; C to 1 Rh (×5); C to 2 Rh", 0.27], ["Rh to 4 Rh; C to 1 Rh (×5); C to 2 Rh; H to 1 Rh", 0.44]], "structure_Å": "Rh1 0.00 0.00 2.03; C2 2.25 -6.30 3.36; H3 2.99 -6.19 2.55; H4 2.49 -5.58 4.16; H5 2.36 -7.31 3.78; C6 0.83 -6.09 2.84; H7 0.57 -6.91 2.11; H8 0.10 -6.22 3.66; C9 0.55 -4.76 2.19; C10 1.46 -3.64 2.17; H11 2.48 -3.66 2.55; C12 0.70 -2.39 2.05; H13 1.06 -1.57 2.74; C14 -0.75 -2.76 2.01; H15 -1.46 -2.22 2.67; C16 -0.82 -4.24 2.04; H17 -1.64 -4.73 2.58; C18 -1.36 1.49 1.98; C19 -0.99 2.92 2.07; H20 -1.76 3.50 2.61; C21 0.40 3.26 2.56; H22 1.20 2.90 1.83; H23 0.51 4.34 2.69; C24 0.78 2.53 3.87; H25 0.10 2.91 4.66; H26 1.80 2.84 4.14; C27 0.72 1.02 3.83; H28 1.69 0.53 4.00; C29 -0.43 0.25 4.14; H30 -0.28 -0.74 4.57; C31 -1.81 0.86 4.30; H32 -1.73 1.85 4.80; H33 -2.44 0.23 4.95; C34 -2.48 1.04 2.91; H35 -3.30 1.79 2.94; H36 -2.91 0.08 2.58; Rh(s) 1.42 0.95 0.01; Rh(s) 1.31 -1.76 0.12; Rh(s) -1.41 0.97 0.01; Rh(s) -1.35 -1.82 0.14; Rh(s) 1.38 -4.50 0.15; Rh(s) -1.35 -4.49 0.02; Rh(s) -1.33 3.61 0.08; Rh(s) 1.38 3.63 0.01"}, "doubts": ["Some of these results are doubtful; see the notes after them."], "notes_on_the_results": {"doubts": ["It has a ring that lies on the slab, and holds its Rh by only one carbon, so it's well on the way to splitting.", "In DFT 1 of its 4 starts didn't stay whole, and the lowest of those became Rh(cyclo[CCH2CH2CHCHCH2CH2CH])* + (EtCp)*, so this minimum may be a high and short-lived one, whose energy is no guide to how strongly the face binds it."]}, "run_times": ["a search for a fragment's poses with the learned potential PET-MAD (161 atoms): 2,345 s on 16 vCPUs (AMD EPYC).", "relaxations with a learned potential, and not DFT (161 atoms): 30 s on one shared H100.", "rev-vdW-DF2 relaxation of a slab, 5 runs (125 to 161 atoms): 209 to 1,860 s each on 16 vCPUs (AMD EPYC, Intel Xeon).", "a run of the DFT code that needed more memory, 2 runs (125 to 161 atoms): 214 to 1,071 s each on 16 vCPUs (AMD EPYC, Intel Xeon).", "rev-vdW-DF2 single point on a slab, with a search for lower electronic states, 2 runs (125 to 161 atoms): 662 to 957 s each on 32 vCPUs (Intel Xeon).", "r²SCAN+rVV10 single point on a slab, with a search for lower electronic states, 2 runs (125 to 161 atoms): 551 to 1,098 s each on 16 vCPUs (Intel Xeon).", "optB88-vdW single point on a slab, with a search for lower electronic states, 2 runs (125 to 161 atoms): 224 to 252 s each on 16 vCPUs (AMD EPYC, Intel Xeon).", "RPBE single point on a slab, with a search for lower electronic states, 2 runs (125 to 161 atoms): 101 to 535 s each on 16 vCPUs (AMD EPYC, Intel Xeon).", "rev-vdW-DF2 single point on a slab, with a search for lower electronic states (125 atoms): 273 s on 16 vCPUs (Intel Xeon).", "rev-vdW-DF2 force constants of an adsorbate by finite differences in the DFT code, 6 runs (161 atoms): 1,785 to 4,259 s each on 16 vCPUs (AMD EPYC, Intel Xeon)."]}